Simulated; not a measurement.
{"formula": "RbAlSiO4", "space_group": "Pna2_1", "property": "elastic stiffness", "method": {"name": "r²SCAN, from the stresses under strains of about 1% with the atoms relaxed, at 0 K", "program": "dft", "known_error": "In our tests of r²SCAN on semiconductors and insulators without moments, the bulk modulus was typically 6% from the measured one (167 crystals), and the shear modulus 4%, mostly too high (57)."}, "notes": ["The constants are the independent ones, in Voigt's notation, with x along a and y in the plane of a and b.", "The first three moduli are a polycrystal's, as Hill's means of Reuss's and Voigt's bounds, and they give the sound speeds and the Debye temperature. The hydrostatic bulk modulus is a single crystal's, in the limit of zero pressure. The minimum conductivity is Cahill's estimate of what vibrations alone would carry in the same solid fully disordered, at high temperature, and isn't the crystal's.", "An elastically stable crystal can still have unstable vibrations.", "The remaining notes are on the crystal's structure and ground state.", "The gap in r²SCAN is typically 20 to 30% too narrow, by our tests."], "values": {"bulk_modulus_GPa": 48.6, "shear_modulus_GPa": 30.7, "young_modulus_GPa": 76.0, "poisson_ratio": 0.24, "elastically_stable": true, "elastic_constants_GPa": {"C11": 57.4, "C12": 29.3, "C13": 40.1, "C22": 96.1, "C23": 21.4, "C33": 118, "C44": 46.0, "C55": 21.7, "C66": 38.7}, "density_g_per_cm3": 3.16, "hydrostatic_bulk_modulus_GPa": 46.8, "bulk_modulus_bounds_GPa": [46.8, 50.3], "shear_modulus_bounds_GPa": [28.0, 33.3], "universal_anisotropy_index": 1.0, "bulk_over_shear_modulus": 1.58, "young_moduli_along_x_y_z_GPa": [38.5, 81.1, 89.7], "linear_compressibilities_along_x_y_z_per_TPa": [12.1, 6.0, 3.3], "longitudinal_sound_speed_km_per_s": 5.32, "transverse_sound_speed_km_per_s": 3.11, "mean_sound_speed_km_per_s": 3.45, "debye_temperature_K": 414, "minimum_lattice_thermal_conductivity_W_per_m_K": 1.0}, "measured": ["Measured: density 3.14 g/cm³."], "structure": {"cell": {"a": 8.756, "b": 9.209, "c": 5.324}, "sites": [["Rb", "4a", 0.0011, 0.2065, 0], ["Al", "4a", 0.1875, 0.5832, 0.0196], ["Si", "4a", 0.1934, 0.416, 0.52], ["O", "4a", 0.0097, 0.415, 0.5184], ["O", "4a", 0.2423, 0.9595, 0.743], ["O", "4a", 0.2429, 0.0337, 0.2237], ["O", "4a", 0.2476, 0.7564, 0.1024]], "relaxed_in": "r²SCAN", "starting_structure": "a calculated one from the Materials Project"}, "ground_state": {"method": "r²SCAN", "program": "dft", "energy_above_hull_meV_per_atom": 0, "magnetic_order": "none"}, "run_times": {"this_property": ["r²SCAN relaxation in a fixed cell for the elastic constants, 7 runs (28 atoms, 54 k-points): from 19 s (2 steps) to 46 s (5 steps) on 16 vCPUs (AMD EPYC), summing to 4.2 min."]}}